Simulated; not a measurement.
{"material": "amorphous Ta₀.₆La₀.₄O₂.₁ on Si", "family": "amorphous insulators on silicon, germanium and other cubic channels", "design": {"channel": "Si", "host": "Ta", "guest": "La", "share": 0.4, "nitrogen": 0}, "what": "one cell of amorphous Ta₀.₆La₀.₄O₂.₁", "formula": "La12Ta18O63", "method": "Quenched from the melt with the learned potential PET-MAD, which also gave the vibrations, and relaxed with its cell in r²SCAN (our DFT code). The gap with vibrations is from one snapshot, so its difference from the gap at rest is noisy. A gap is at Γ. It passes over one filled level for every 20 anions, and up to as many empty ones that are spread over fewer than ten atoms. The optical permittivity is from r²SCAN in VASP.", "check_against_measurements": {"summary": "This method failed its check, against internal photoemission from one group on 12 channels and photoemission from seven groups on silicon. Between channels, a change in the insulator's conduction edge over the channel's valence edge was 0.68 eV off (root mean square), where 0.5 was allowed and predicting no change gives 0.70. A change of insulator was 0.69 eV off for electrons, against 0.64, and 0.87 for holes, against 0.92. Without silica, both were about twice as far off as predicting no change. Against internal photoemission, the conduction edges of insulators other than silica lay 0.5 eV too low on silicon, on average, and 0.5 eV too high on germanium. Barriers for holes were 0.7 eV too high on average, and Al₂O₃'s and HfO₂'s on silicon 0.9 to 2.3 eV too high. Nine of the alloy channels weren't compared, SiGe among them. The channel's gap, which the barrier for electrons subtracts, is unchecked, as are the density, the permittivity and the bonds.", "properties": {}}, "caveats": ["By our own rule, a cell is partly crystallised if its cations' strongest Bragg peak is over half a perfect crystal's. Glassy ones have 0.15 to 0.4 of it, and some lie between.", "The hybrid's gaps of these glasses can miss those of real films by about 2 eV either way. Silica's is 9.9 eV against a measured 8.9 (Afanas'ev and Stesmans, 2000)."], "quench_ps": 13.8, "partly_crystallised": false, "density_g_cm3": 6.875, "optical_permittivity_zz": 3.942, "gap_ev": {"r2scan": 4.261, "hse06": 5.322, "dielectric_dependent_pbe0": 6.125, "dielectric_dependent_pbe0_with_vibrations": 6.08}, "cations": {"La": {"anions_around": 7.333, "median_bond_angstrom": 2.507}, "Ta": {"anions_around": 5.5, "median_bond_angstrom": 1.962}}, "largest_force_left_ev_angstrom": 0.06, "structure_from_learned_potential": {"lattice_angstrom": [[11.323, 0.0, 0.0], [0.0, 11.323, 0.0], [0.0, 0.0, 11.323]], "sites_fractional": [["Ta", 0.3075, 0.2158, 0.14], ["La", 0.1397, 0.9143, 0.6418], ["O", 0.6345, 0.3934, 0.5531], ["La", 0.0303, 0.2789, 0.0345], ["O", 0.1386, 0.6539, 0.0684], ["O", 0.4305, 0.261, 0.5002], ["O", 0.5598, 0.0142, 0.6372], ["Ta", 0.9657, 0.1823, 0.4644], ["O", 0.5104, 0.4453, 0.7845], ["O", 0.9688, 0.2698, 0.8332], ["O", 0.7566, 0.4657, 0.8302], ["O", 0.6293, 0.8695, 0.1127], ["La", 0.1199, 0.3153, 0.6935], ["O", 0.1102, 0.7362, 0.7567], ["O", 0.3132, 0.008, 0.5126], ["O", 0.9246, 0.0855, 0.9722], ["O", 0.2869, 0.7085, 0.5932], ["O", 0.0294, 0.022, 0.4438], ["O", 0.9359, 0.9384, 0.734], ["O", 0.616, 0.2918, 0.9472], ["La", 0.7914, 0.3313, 0.6746], ["O", 0.6835, 0.1122, 0.1268], ["Ta", 0.6238, 0.0879, 0.7626], ["O", 0.1718, 0.2286, 0.4959], ["Ta", 0.486, 0.3747, 0.6249], ["O", 0.6062, 0.6348, 0.9446], ["Ta", 0.551, 0.1771, 0.05], ["O", 0.9471, 0.4781, 0.052], ["O", 0.0541, 0.51, 0.7395], ["O", 0.1862, 0.3694, 0.9145], ["La", 0.3091, 0.5479, 0.1453], ["Ta", 0.1889, 0.606, 0.6919], ["Ta", 0.7131, 0.7603, 0.4438], ["Ta", 0.8233, 0.5473, 0.1396], ["O", 0.869, 0.5132, 0.2918], ["O", 0.5758, 0.8234, 0.3862], ["Ta", 0.3109, 0.1581, 0.4531], ["O", 0.0014, 0.2559, 0.3202], ["O", 0.8326, 0.7792, 0.3216], ["Ta", 0.6223, 0.4632, 0.9198], ["Ta", 0.3109, 0.6096, 0.4359], ["Ta", 0.6004, 0.7101, 0.0931], ["O", 0.8365, 0.7093, 0.7652], ["O", 0.7877, 0.1364, 0.7531], ["O", 0.3042, 0.1299, 0.2909], ["La", 0.6096, 0.4579, 0.3512], ["O", 0.0126, 0.8463, 0.9781], ["O", 0.262, 0.8867, 0.0745], ["O", 0.1839, 0.139, 0.0618], ["O", 0.8241, 0.6971, 0.064], ["O", 0.6618, 0.6246, 0.2193], ["Ta", 0.1185, 0.8133, 0.0942], ["Ta", 0.7907, 0.8464, 0.7012], ["O", 0.7008, 0.4544, 0.0779], ["O", 0.2909, 0.5444, 0.803], ["O", 0.4229, 0.0662, 0.1011], ["O", 0.8017, 0.1574, 0.4633], ["O", 0.474, 0.2789, 0.1618], ["O", 0.2192, 0.3513, 0.1728], ["La", 0.9722, 0.6313, 0.8913], ["O", 0.5862, 0.2411, 0.7086], ["Ta", 0.9594, 0.8767, 0.3873], ["Ta", 0.9573, 0.0958, 0.8081], ["O", 0.5307, 0.0743, 0.9023], ["O", 0.3528, 0.7623, 0.3888], ["O", 0.4363, 0.4675, 0.9952], ["O", 0.3722, 0.2386, 0.9653], ["O", 0.9943, 0.1505, 0.6359], ["O", 0.4214, 0.5077, 0.5508], ["O", 0.3191, 0.9145, 0.7421], ["O", 0.7044, 0.6024, 0.4609], ["O", 0.4436, 0.7176, 0.1332], ["Ta", 0.3455, 0.3884, 0.8762], ["La", 0.3087, 0.0217, 0.9112], ["La", 0.4403, 0.9114, 0.2487], ["O", 0.7061, 0.9294, 0.8154], ["O", 0.3391, 0.3117, 0.7204], ["O", 0.1915, 0.5879, 0.3202], ["O", 0.6546, 0.7864, 0.6113], ["O", 0.9577, 0.3467, 0.5363], ["O", 0.8381, 0.868, 0.5249], ["O", 0.4133, 0.5311, 0.3239], ["La", 0.8306, 0.9333, 0.0898], ["La", 0.0422, 0.4537, 0.3788], ["O", 0.0344, 0.8674, 0.2277], ["La", 0.4482, 0.8506, 0.5877], ["O", 0.1253, 0.0732, 0.8074], ["Ta", 0.7107, 0.1278, 0.3111], ["O", 0.5656, 0.0647, 0.3424], ["O", 0.7006, 0.2879, 0.2911], ["O", 0.8385, 0.0154, 0.277], ["O", 0.1822, 0.514, 0.5415], ["O", 0.0594, 0.7861, 0.4706]]}, "structure_after_r2scan": {"lattice_angstrom": [[11.284, 0.116, -0.156], [0.116, 11.497, -0.049], [-0.156, -0.049, 11.047]], "sites_fractional": [["Ta", 0.3035, 0.222, 0.1441], ["La", 0.1394, 0.909, 0.6414], ["O", 0.6215, 0.3754, 0.5359], ["La", 0.0085, 0.2733, 0.0653], ["O", 0.1395, 0.6706, 0.0577], ["O", 0.4118, 0.2596, 0.4904], ["O", 0.6217, 0.984, 0.655], ["Ta", 0.9668, 0.1816, 0.4593], ["O", 0.5215, 0.4332, 0.7763], ["O", 0.9949, 0.2681, 0.8559], ["O", 0.7673, 0.452, 0.8164], ["O", 0.6163, 0.8557, 0.1045], ["La", 0.1143, 0.3206, 0.6977], ["O", 0.1203, 0.7366, 0.7581], ["O", 0.3191, 0.004, 0.5148], ["O", 0.9278, 0.0888, 0.9828], ["O", 0.2952, 0.71, 0.5902], ["O", 0.0178, 0.02, 0.4556], ["O", 0.929, 0.9558, 0.7255], ["O", 0.621, 0.2863, 0.9477], ["La", 0.7882, 0.3228, 0.6489], ["O", 0.6764, 0.0993, 0.1263], ["Ta", 0.6335, 0.0948, 0.7766], ["O", 0.1577, 0.2141, 0.4999], ["Ta", 0.4757, 0.3698, 0.6155], ["O", 0.6185, 0.6263, 0.9294], ["Ta", 0.5471, 0.183, 0.0541], ["O", 0.9629, 0.4853, 0.0688], ["O", 0.0671, 0.5139, 0.7408], ["O", 0.2156, 0.4137, 0.953], ["La", 0.2926, 0.542, 0.1292], ["Ta", 0.1991, 0.6081, 0.6887], ["Ta", 0.7093, 0.7454, 0.4527], ["Ta", 0.8317, 0.5566, 0.1447], ["O", 0.8726, 0.513, 0.3006], ["O", 0.5753, 0.8171, 0.3903], ["Ta", 0.3004, 0.1496, 0.4516], ["O", 0.9917, 0.2442, 0.3048], ["O", 0.8306, 0.7608, 0.3301], ["Ta", 0.6391, 0.4563, 0.9139], ["Ta", 0.3095, 0.6162, 0.4248], ["Ta", 0.5838, 0.7008, 0.0781], ["O", 0.8434, 0.7341, 0.776], ["O", 0.7871, 0.1587, 0.7803], ["O", 0.2877, 0.1226, 0.2859], ["La", 0.6029, 0.4491, 0.3329], ["O", 0.0119, 0.8588, 0.9724], ["O", 0.257, 0.9029, 0.0836], ["O", 0.1807, 0.1588, 0.05], ["O", 0.84, 0.7011, 0.0647], ["O", 0.6569, 0.6161, 0.2021], ["Ta", 0.1156, 0.8259, 0.0959], ["Ta", 0.7798, 0.8644, 0.7102], ["O", 0.7263, 0.4481, 0.0701], ["O", 0.3107, 0.5505, 0.7977], ["O", 0.4195, 0.0761, 0.1068], ["O", 0.8001, 0.1626, 0.4638], ["O", 0.4674, 0.2866, 0.1686], ["O", 0.2117, 0.3483, 0.2031], ["La", 0.9817, 0.6362, 0.8929], ["O", 0.5676, 0.2196, 0.6922], ["Ta", 0.944, 0.8742, 0.3899], ["Ta", 0.9616, 0.1014, 0.8153], ["O", 0.5287, 0.0759, 0.9074], ["O", 0.3493, 0.7673, 0.3798], ["O", 0.4596, 0.4708, 0.9973], ["O", 0.3753, 0.2432, 0.9645], ["O", 0.9697, 0.1745, 0.6442], ["O", 0.4157, 0.5036, 0.5418], ["O", 0.3325, 0.9151, 0.7452], ["O", 0.6932, 0.5889, 0.456], ["O", 0.4273, 0.7106, 0.1151], ["Ta", 0.3592, 0.3961, 0.8799], ["La", 0.3097, 0.0271, 0.9122], ["La", 0.4378, 0.9065, 0.2429], ["O", 0.7307, 0.9436, 0.856], ["O", 0.3313, 0.3193, 0.7189], ["O", 0.1857, 0.5967, 0.3075], ["O", 0.6564, 0.7668, 0.6229], ["O", 0.9607, 0.3509, 0.5228], ["O", 0.8259, 0.8671, 0.5286], ["O", 0.4099, 0.5373, 0.3117], ["La", 0.818, 0.9265, 0.0714], ["La", 0.0547, 0.4467, 0.3657], ["O", 0.0243, 0.8667, 0.2309], ["La", 0.4556, 0.8493, 0.594], ["O", 0.1278, 0.0687, 0.7965], ["Ta", 0.704, 0.1184, 0.3131], ["O", 0.5592, 0.0615, 0.3482], ["O", 0.6944, 0.2752, 0.2793], ["O", 0.827, 0.0, 0.2841], ["O", 0.1827, 0.5235, 0.531], ["O", 0.0543, 0.7914, 0.4774]]}, "run_times": ["r²SCAN and HSE06 on the channel's crystal in our DFT code (8 atoms): 26 s on 16 vCPUs (Intel Xeon).", "melt, quench and vibrations of the glass with PET-MAD, 6 runs (93 atoms): 1,301 to 1,402 s each on 4 vCPUs (AMD EPYC).", "r²SCAN relaxation of the glass in our DFT code, 6 runs (93 atoms): 274 to 782 s each on 16 vCPUs (AMD EPYC, Intel Xeon).", "levels of the glass in our DFT code, once with HSE06 and twice with dielectric-dependent PBE0, 6 runs (93 atoms): 253 to 1,895 s each on 16 vCPUs (AMD EPYC, Intel Xeon).", "melt and quench of the insulator on the channel with PET-MAD, 10 runs (209 atoms): 446 to 1,319 s each on 16 vCPUs (AMD EPYC, Intel Xeon).", "r²SCAN relaxation of the stack in our DFT code, 10 runs (209 atoms): 156 to 554 s each on 16 vCPUs (AMD EPYC, Intel Xeon)."]}